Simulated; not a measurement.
{"formula": "PdRuO4", "space_group": "Cmmm", "property": "band gap", "method": {"name": "HSE06, without phonons or spin–orbit coupling", "program": "dft", "known_error": "In our one test on a magnet of a 4d or 5d metal HSE06's gap was about 2 eV wider than the measured one, and in 44 magnetic insulators of 3d metals it missed by 0.7 eV on average."}, "notes": ["Whether the gap is direct is judged in the zone of the magnetic cell, which is twice as large as the crystal's primitive cell and folds its bands.", "The remaining notes are on the crystal's structure and ground state.", "Without a U, r²SCAN can turn an insulating oxide or halide with moments into a metal.", "r²SCAN can give a metal moments that are too large, or that the real one lacks, and can choose the wrong order."], "caution": "Some of these results are doubtful; see the notes after them.", "structure": {"cell": {"a": 6.417, "b": 6.397, "c": 3.11}, "sites": [["Pd", "2a", 0, 0, 0], ["Ru", "2c", 0.5, 0, 0.5], ["O", "4h", 0.1975, 0, 0.5], ["O", "4i", 0, 0.3119, 0]], "relaxed_in": "r²SCAN", "starting_structure": "a calculated one from the Open Quantum Materials Database"}, "values": {"band_gap_eV": 0.64, "gap_type": "indirect", "least_direct_gap_eV": 1.08}, "ground_state": {"method": "r²SCAN", "program": "dft", "energy_above_hull_meV_per_atom": 0, "band_gap_eV": 0.0, "magnetic_order": "antiferromagnetic"}, "notes_on_the_results": {"notes": ["HSE06 can hold up moments and open a false gap in a compound of a 4d or 5d metal that is really a metal, as many ruthenates and molybdates are.", "The structure was relaxed as a metal's, since r²SCAN leaves it no gap.", "The remaining notes are on the crystal's structure and ground state.", "The ground state leaves out spin–orbit coupling, which is strong on Ru, and can change or remove the moments, and with them the order and any gap."]}, "run_times": {"this_property": ["HSE06 single point with band energies (12 atoms, 108 k-points, bands at 11 k-points, spin-polarised): 69 s on 16 vCPUs (AMD EPYC).", "PBEsol+U single point, 6 runs (12 atoms, 3×3×3 k-mesh, spin-polarised): 7 to 9 s each on 4 vCPUs (AMD EPYC), summing to 46 s.", "PBEsol+U search for the lowest filling of the orbitals (12 atoms, 3×3×3 k-mesh, spin-polarised, light settings): 16 s on 4 vCPUs (AMD EPYC).", "HSE06 single point with band energies (12 atoms, 108 k-points, bands at 11 k-points, spin-polarised): 5.9 min on 16 vCPUs (AMD EPYC).", "Together these used 2.0 vCPU-hours."]}}